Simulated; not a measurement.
{"formula": "Y8C3O2", "space_group": "C2/m", "property": "optical response and colour of a metal", "method": {"name": "r²SCAN", "program": "dft", "known_error": "In our tests on 21 metals, its reflectance near 633 nm missed the measured one by 4 percentage points in the median, but by 19 to 28 in copper, TiN and AuAl₂, and in an earlier test by 38 in VN."}, "notes": ["The spectrum is that of independent particles, without local fields or spin–orbit coupling. The free electrons' damping isn't calculated, but taken as 0.1 eV. The transitions between bands are smeared by 0.1 eV, and their lifetimes, which would smooth peaks and dips, are left out.", "A reflectance is a flat surface's at normal incidence, and the colour is that of its mirror reflection in daylight. They and ε are means over polarisations. The film is free-standing and has that mean ε, and the sunlight is AM1.5G. The sphere is far smaller than the wavelength, and a value for a range is a mean over photon energy.", "The lowest plasmon is taken as the first energy at which ε₁ rises through zero with an ε₂ under 2, or under 5 if that zero is sharp. The strongest peak of energy loss can lie far higher. Over 8 eV ε₁ often grazes zero, so the plasmon can be many eV wide, and another zero could have counted. Its energy hasn't been tested against measurement."], "values": {"unscreened_plasma_energy_of_free_electrons_eV": 2.6, "least_unscreened_plasma_energy_over_polarisations_eV": 2.07, "polarisation_of_plasmon_and_onset": "in the direction in which the crystal conducts best", "lowest_plasmon_eV": 13.26, "interband_onset_eV": null, "reflectance_percent": {"450 nm": 32, "550 nm": 35, "633 nm": 37, "650 nm": 36}, "permittivity_at_633_nm": {"ε1": 4.3, "ε2": 10}, "interband_ε2": {"0.5 eV": 22, "0.75 eV": 13, "1 eV": 12, "1.25 eV": 10, "1.5 eV": 7.1, "2 eV": 10, "3 eV": 6.3, "5 eV": 4.2}, "colour_CIELAB": {"L*": 66, "a*": 2, "b*": 5, "C*": 5}, "sunlight_absorbed_by_an_opaque_piece_percent": 62, "daylight_through_a_10_nm_film_percent": 45, "width_of_hyperbolic_range_eV": 0.0, "absorption_of_a_small_sphere_in_water_um2_per_um3": {"400 to 700 nm": 20, "700 to 1350 nm": 10}, "mean_interband_ε2_from_800_to_2500_nm": 12}, "structure": {"cell": {"a": 12.26, "b": 7.145, "c": 6.229, "beta": 109.34}, "sites": [["Y", "4i", 0.1187, 0, 0.7421], ["Y", "4i", 0.3778, 0, 0.2757], ["Y", "8j", 0.1221, 0.2382, 0.2593], ["C", "2a", 0, 0, 0], ["C", "4h", 0, 0.2543, 0.5], ["O", "4i", 0.2476, 0, 0.4864]], "relaxed_in": "r²SCAN", "starting_structure": "a calculated one from the Alexandria database"}, "ground_state": {"method": "r²SCAN", "program": "dft", "energy_above_hull_meV_per_atom": 34, "magnetic_order": "none"}, "notes_on_the_results": {"notes": ["The free electrons' plasma energy is 2.60 eV (2.9 at 11° from a, 2.8 along b and 2.1 at 30° from c). The plasmon is given for light polarised in the direction in which the crystal conducts best. That polarisation's ε₁ first rises through zero at 0.94 eV, but with an ε₂ of 9.6 that is too damped to count as a plasmon. The lowest zero that is sharp, or has little loss, is the plasmon at 13.26 eV.", "Up to 8 eV, the mean ε₂ of the transitions between bands has local peaks of 10 at 2.0 eV and 6.2 at 6.3 eV. For light polarised in the direction in which the crystal conducts best, the ε₂ of the transitions between bands is already over 1 at 0.3 eV, the lowest energy that is looked at, so no onset is given. A clear window, in which it stays under 1 just above the plasmon, is looked for only where the plasmon lies under 5 eV.", "At 633 nm, depending on the polarisation, the reflectance runs from 33 to 40%, a contrast of 8 points by the unrounded values.", "Between 0.5 and 5 eV, a small sphere of it in water absorbs with its most prominent peak at 4.60 eV, where its cross-section for each volume is 46 μm² per μm³ and ε is 1.3 + 4.9i for the polarisation that absorbs most. The sphere's plasmon needs ε₁ near −3.5 and a small ε₂.", "From 0.68 eV to 1.29 eV, ε₁ is negative for one polarisation and positive for another, and that is the widest of several such stretches. But to count as hyperbolic it has to be larger in size than ε₂ in both, and no such range is 0.05 eV wide. Within that stretch it comes nearest at 0.85 eV, where ε is −5.2 + 13i along b and 5.0 + 13i nearly perpendicular to the ab plane."]}, "run_times": {"this_property": ["r²SCAN single point with independent-particle optics (13 atoms, 216 k-points, 173 bands, k·p interpolation between the k-points): 50 s on 16 vCPUs (AMD EPYC)."]}}